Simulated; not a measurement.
{"formula": "SrSe", "space_group": "Fm-3m", "property": "point defect", "of": {"defect": "interstitial H"}, "method": {"name": "HSE06 supercell at one k-point, with the atoms held where r²SCAN+rVV10 left them after a search in PBEsol, and corrected for its size", "program": "VASP 6.6.1, with our DFT code for the band gap and the permittivities, and pydefect 0.10.1 for the correction", "known_error": "Hydrogen's levels were 0.09 eV from measured ones on average in eight semiconductors, though in wide gaps it came out deep where a shallow state is also seen."}, "notes": ["Charges from +1 to −1 were calculated, in a supercell of 54 atoms whose images lie 13.2 Å apart. There, at one mean-value k-point, away from Γ, VASP relaxed nine defect structures with PBEsol, and then, with r²SCAN+rVV10, the best at each charge that the defect held. A relaxation stops, often at its first step in the second functional, once it is predicted to gain under 4 meV more in the first or 8 meV in the second, and that gain is counted. One that runs out of steps may have up to 50 meV left. The size correction (after Kumagai and Oba) uses a static permittivity of 10.2.", "Only the nearest neighbours are listed, so longer bonds may be left out.", "The remaining notes are on the crystal's structure and ground state.", "The gap in r²SCAN+rVV10 is typically 20 to 30% too narrow, by our tests."], "caution": "Some of these results are doubtful; see the notes after them.", "values": {"host_band_gap_eV": 3.06, "stable_charges": [1, -1], "transition_levels": [{"charges": "+1/-1", "above_valence_band_eV": 1.79, "below_conduction_band_eV": 1.28}]}, "structure": {"cell": {"a": 6.243}, "sites": [["Sr", "4a", 0, 0, 0], ["Se", "4b", 0.5, 0.5, 0.5]], "relaxed_in": "r²SCAN+rVV10", "starting_structure": "a measured one from the Crystallography Open Database"}, "ground_state": {"method": "r²SCAN+rVV10", "program": "our DFT code", "energy_above_hull_meV_per_atom": 0, "magnetic_order": "none"}, "notes_on_the_results": {"notes": ["VASP then ran HSE06 on three of the defect's structures and on the perfect cell, with the atoms held. Those are the states that were stable in r²SCAN or might become so, and the hybrid hasn't tested any other charge. The valence-band top is the perfect cell's highest level, moved by r²SCAN's step from its k-point to the true top, and the gap of 3.1 eV is HSE06's by our DFT code.", "As the Fermi level rises through the gap, the defect's charge goes from +1 to −1. (+1/−1) lies 1.79 eV above the valence-band top and 1.28 eV below the conduction-band bottom. It takes more than one electron at once (negative U), and there the charge 0 lies 0.44 eV higher.", "Counting from the valence-band top, the study from r²SCAN+rVV10's energies, in the same gap, has (+1/−1) at 1.71 eV.", "At a charge of +1, it has 1 Se at 1.50 Å. At a charge of −1, it has 4 Sr at 2.48 Å and 4 Se at 2.91 Å.", "HSE06 often makes so wide a gap too narrow, by a few tenths of an eV or, in the widest, by over 2 eV, so levels may lie further from one edge or both than is given, and one just inside the true gap may be missed."]}, "run_times": {"this_property": ["Our DFT code, r²SCAN single point, 2 runs (2 atoms): 4 s (5×5×5 k-mesh) and 5 s (9×9×9 k-mesh) on 4 vCPUs (AMD EPYC).", "Our DFT code, r²SCAN single point with band energies, 2 runs (2 atoms, 5×5×5 k-mesh): 3 s (bands at 6 k-points) and 5 s (bands at 46 k-points) on 4 vCPUs (AMD EPYC).", "Our DFT code, HSE06 single point with band energies (2 atoms, 5×5×5 k-mesh, bands at 1 k-point): 9 s on 16 vCPUs (Intel Xeon).", "Our DFT code, r²SCAN single point with band energies (2 atoms, 7×7×7 k-mesh, bands at 4 k-points): 6 s on 4 vCPUs (Intel Xeon).", "Our DFT code, r²SCAN DFPT Γ-point phonons, permittivity and Born charges with their ground state (2 atoms, 5×5×5 k-mesh, further k-points of its own for the field's response): 25 s on 4 vCPUs (Intel Xeon).", "pydefect, finite-size charge corrections, 11 runs: 2 to 3 s each on 4 vCPUs (AMD EPYC), summing to 24 s.", "Its runs, timed or not, include those on the perfect crystal, and the semilocal search for the defect's structures."]}}